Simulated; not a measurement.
{"formula": "MgCdPo2", "space_group": "R3m", "property": "orbital make-up of the electronic states", "method": {"name": "r²SCAN+rVV10, with Löwdin's projections of the states", "program": "our DFT code", "known_error": "In our tests on 61 crystals, our DFT code and VASP agreed within 0.05 eV on a centre and 1 point on a share nine times in ten, but another choice of orbitals often changes a share by 10 to 60% of itself, and typically moves a centre by 0.1 eV, or by 0.3 for an early metal's d and 0.7 for a metal's p."}, "notes": ["Our DFT code projects the states on free atoms' orbitals, made orthogonal by Löwdin's method, and our own script averages over energy, so counts and shares are approximate.", "A shell's centre is the mean energy of the middle 80% of its filled states, over all its element's atoms, and its marks are the means around their 10% and 90% points. Its count includes its share of the bonds, so a formally empty shell has one too.", "In our tests against measurement (in arXiv:1505.05245 and arXiv:2007.11150), r²SCAN put the d states of Zn and Cd 1.6 to 3.2 eV too high.", "Energies are from the valence-band top, and states are counted down to −17 eV. A shell may have gaps between its marks, so its centre is a mean and needn't be a level. Weight in a distant band can pull a mark far out, and the centre too.", "The shares of the highest filled and the lowest empty state are means over any states that are degenerate with them. Those within 0.3 eV can differ, since a flatter band nearby can outweigh that state.", "These states are calculated without spin–orbit coupling, which would split Po 6p, and could mix or swap the make-up of the band edges.", "The remaining notes are on the crystal's structure and ground state.", "Nearly all the compounds of Po from which the hull is built are copies of like elements' compounds, so a missing competing phase is likelier than usual.", "Without spin–orbit coupling, the gap in r²SCAN+rVV10 of a compound of Pb, Bi or Po can be far wider than the real one, as it is in PbTe and Bi₂Te₃.", "With spin–orbit coupling a gap in r²SCAN+rVV10 is usually too narrow, so it needn't be nearer the real one than the gap without."], "caution": "Some of these results are doubtful; see the notes after them.", "values": {"filled_shells": {"Cd 4d": {"electrons_per_atom": 10.0, "centre_eV": -8.3, "lower_mark_eV": -8.4, "upper_mark_eV": -8.2}, "Po 6p": {"electrons_per_atom": 5.1, "centre_eV": -1.78, "lower_mark_eV": -3.6, "upper_mark_eV": -0.6}}, "shares_within_0.3_eV_of_the_valence_band_top_percent": {"Po 6p": 94, "Cd 4d": 2, "the rest": 3}, "shares_within_0.3_eV_of_the_conduction_band_bottom_percent": {"Po 6p": 16, "the rest": 83}, "shares_of_the_highest_filled_state_percent": {"Po 6p": 95, "Cd 4d": 3, "the rest": 2}, "shares_of_the_lowest_empty_state_percent": {"Po 6p": 5, "the rest": 95}}, "structure": {"cell": {"a": 4.719, "c": 23.04}, "sites": [["Mg", "3a", 0, 0, 0], ["Cd", "3a", 0, 0, 0.4985], ["Po", "3a", 0, 0, 0.3724], ["Po", "3a", 0, 0, 0.8753]], "relaxed_in": "r²SCAN+rVV10", "starting_structure": "a calculated one, made by putting other elements into a structure from the Materials Project or the Crystallography Open Database, with its cell estimated from like compounds, by learned potentials and a fit to DFT's volumes"}, "ground_state": {"method": "r²SCAN+rVV10", "program": "our DFT code", "energy_above_hull_meV_per_atom": 4, "magnetic_order": "none"}, "notes_on_the_results": {"notes": ["At the conduction-band bottom the band is so light that few k-points lie near it, so the shares within 0.3 eV of it may be off by 10 points.", "The rest of the states lies in shells that aren't named, such as most elements' outer s, or in no orbital, as between the atoms. At the conduction-band bottom it is so large that the named shells are a poor description. Most metals' empty p shells aren't projected on, so their neighbours' counts and shares take in part of that weight."]}, "run_times": {"this_property": ["Our DFT code, r²SCAN+rVV10 single point with density of states (4 atoms, 7×7×7 k-mesh, 14×14×14 k-mesh for the density of states): 31 s on 16 vCPUs (Intel Xeon)."]}}